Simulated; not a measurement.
{"formula": "BaWO4", "space_group": "I4_1/a", "property": "core-level binding energy in X-ray photoemission", "of": {"line": "O 1s"}, "method": {"name": "HSE06 without the valence electrons' spin–orbit coupling, with a core electron taken out of one atom in a supercell of 72 atoms, and the valence electrons relaxed (ΔSCF)", "program": "dft", "known_error": "In our tests without moments, this calculation in HSE06 missed 25 measured lines of B to Ti by 0.45 eV on average, mostly on the low side."}, "notes": ["The hole leaves the supercell charged. The DFT code adds 0.59 eV for its periodic images, with the electrons' permittivity of 3.3 that it gives in r²SCAN.", "Counted from the valence band's top, an energy tells as much of that top as of the atom's charge, and a spectrum that is counted from the Fermi level would lie higher.", "The energies are the calculation's own, with no measured line to set their scale. In the supercell, the DFT code's search for a lower state of the electrons was off. Satellites, vibrations and surfaces are left out.", "The remaining notes are on the crystal's structure and ground state.", "In a wide-gap oxide of Ti, V, Nb, Ta, Mo or W, the gap in r²SCAN is typically 0 to 15% below the measured edge of absorption, by our tests."], "values": {"binding_energy_from_the_valence_band_top_eV": 526.5, "counted_from": "the valence band's top"}, "structure": {"origin_choice": 2, "cell": {"a": 5.644, "c": 12.683}, "sites": [["Ba", "4a", 0, 0.25, 0.125], ["W", "4b", 0, 0.25, 0.625], ["O", "16f", 0.125, 0.0197, 0.7036]], "relaxed_in": "r²SCAN", "starting_structure": "a calculated one from the Materials Project"}, "ground_state": {"method": "r²SCAN", "program": "dft", "energy_above_hull_meV_per_atom": 0, "magnetic_order": "none"}, "notes_on_the_results": {"notes": ["The same calculation in plain r²SCAN gives 527.93 eV. Part of that difference is the core's own, and alike in all of the element's crystals.", "The remaining notes are on the crystal's structure and ground state.", "The crystal's relaxation began in space group C2/c with 12 atoms in the primitive cell, and ended within 0.03 Å of the higher symmetry of space group I4_1/a."]}, "run_times": {"this_property": ["HSE06 single point (12 atoms, 24 k-points): 15 s on 16 vCPUs (AMD EPYC).", "r²SCAN DFPT permittivity and Born charges with their ground state (12 atoms, 45 k-points, 45-point k-mesh for the density and further k-points of its own for the field's response): 12 s on 16 vCPUs (AMD EPYC).", "pydefect, image-charge correction: 3 s on 4 vCPUs (AMD EPYC).", "HSE06 ΔSCF core-level binding energy from a ground state and a spin-polarised core-hole run (72 atoms, 4 k-points): 51 min on 32 vCPUs (AMD EPYC).", "r²SCAN single point (12 atoms, 24 k-points): 6 s on 4 vCPUs (AMD EPYC).", "r²SCAN ΔSCF core-level binding energy from a ground state and a spin-polarised core-hole run (72 atoms, 4 k-points): 60 s on 16 vCPUs (AMD EPYC).", "Together these used 27 vCPU-hours."]}}